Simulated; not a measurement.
{"formula": "GaS", "space_group": "R-3m", "property": "point defect", "of": {"defect": "S vacancy"}, "method": {"name": "r²SCAN+rVV10 supercell at one k-point, searched from several starting structures in PBEsol, corrected for its size, and set against HSE06's band edges", "program": "VASP 6.6.1, with our DFT code for the band edges and the permittivity, and pydefect 0.10.1 for the correction", "known_error": "Seven anion vacancies' levels were 0.6 eV from measured ones on average; formation energies were 0.5 eV off for Schottky and Frenkel pairs, nearly all in halides, and a like calculation of neutral oxygen vacancies was 0.8 eV off."}, "notes": ["Charges from +2 to −4 were calculated, in a supercell of 48 atoms whose images lie 10.8 Å apart. There, at one mean-value k-point, away from Γ, VASP relaxed 22 defect structures with PBEsol, and then, with r²SCAN+rVV10, the best at each charge that the defect held. A relaxation stops, often at its first step in the second functional, once it is predicted to gain under 4 meV more in the first or 8 meV in the second, and that gain is counted. One that runs out of steps may have up to 50 meV left. The size correction (after Kumagai and Oba) uses a static permittivity of 5.4 to 9.5 by axis.", "The remaining notes are on the crystal's structure and ground state.", "A real form can lie above another if it is made at high pressure or temperature. DFT can also misrank two forms, as r²SCAN puts rutile above anatase, and hcp Co above bcc.", "The gap in r²SCAN+rVV10 is typically 20 to 30% too narrow, by our tests."], "caution": "Some of these results are doubtful; see the notes after them.", "values": {"host_band_gap_eV": 2.42, "stable_charges": [0, -1, -2], "transition_levels": [{"charges": "0/-1", "above_valence_band_eV": 1.48, "below_conduction_band_eV": 0.93}, {"charges": "-1/-2", "above_valence_band_eV": 1.72, "below_conduction_band_eV": 0.69}], "formation_energy_with_fermi_level_at_valence_band_top_eV": {"+1": 1.76, "0": 1.64, "-1": 3.13, "-2": 4.85, "-3": 7.89}, "formation_energy_with_fermi_level_in_mid_gap_eV": 1.64, "growth_for_these_energies": {"favours_the_defect": "most", "chemical_potentials_from_elements_at_0_K_eV": {"S": -1.54}, "in_equilibrium_with": ["elemental Ga"]}, "opposite_growth": {"chemical_potentials_from_elements_at_0_K_eV": {"S": -1.0}, "in_equilibrium_with": ["solid Ga₂S₃ from the Materials Project"], "adds_to_formation_energy_eV": 0.53}, "unpaired_electrons": {"0": 0, "-1": 1, "-2": 0}, "capture_of_a_carrier": {"charge_before": -1, "captures": "hole", "zero_phonon_line_eV": 1.48, "relaxation_energy_eV": 0.49, "mean_phonon_energy_meV": 24, "huang_rhys_factor": 20.5, "classical_barrier_to_nonradiative_capture_eV": 0.51, "emission_peak_if_radiative_eV": 0.99, "emission_width_at_300_K_eV": 0.39}}, "structure": {"cell": {"a": 3.588, "c": 23.256}, "sites": [["Ga", "6c", 0, 0, 0.0523], ["S", "6c", 0, 0, 0.2351]], "relaxed_in": "r²SCAN+rVV10", "starting_structure": "a calculated one from the Materials Project"}, "ground_state": {"method": "r²SCAN+rVV10", "program": "our DFT code", "energy_above_hull_meV_per_atom": 6, "magnetic_order": "none"}, "notes_on_the_results": {"notes": ["Aligned by the mean electrostatic potential, HSE06's valence-band top lies 0.29 eV below r²SCAN+rVV10's, and its conduction-band bottom 0.18 eV above r²SCAN+rVV10's, whose gap is 1.95 eV with the supercell's settings. Unless it is said below, a deep level stays put while those edges move, so its depth changes by that edge's shift.", "No positive state was found to be stable in the gap (though +2 misses by under 0.01 eV).", "At a charge of 0, its 3 nearest Ga (at first 2.33 Å away) move about 0.2 Å inwards. At a charge of −1, with one unpaired electron and 42% of the atoms' spin on two Ga, its 3 nearest Ga (at first 2.33 Å away) move by 0.2 to 0.6 Å inwards. At a charge of −2, its 3 nearest Ga (at first 2.33 Å away) move by 0.2 to 0.8 Å inwards.", "At a charge of +2 it or the atoms near it can rearrange, but the best such structure that was found misses being stable by 0.00 eV where it comes nearest: its 3 nearest Ga (at first 2.33 Å away) move about 0.35 Å outwards.", "At a charge of −1 the defect can capture a hole from the valence-band top, which frees 1.48 eV. The atoms then move, by 5.1 amu^½ Å in mass-weighted distance, and give 0.49 eV to phonons, so the emission peaks at 0.99 eV. Of that relaxation, 0.08 eV is the correction for the cell's size, mostly for the ions' polarisation beyond it. The motion and its forces are only those within the cell. By the forces that set off that motion, the phonons' mean energy is 24 meV, and so the Huang–Rhys factor is 21. That makes the band 0.25 eV wide at half its height in the cold, and 0.39 eV at 300 K. The two states' parabolas cross 0.51 eV up, which is the classical barrier to capture without light. Any error in HSE06's gap passes into these energies. Stiff modes rule the phonons' mean energy, so the Huang–Rhys factor is a lower bound. In our tests in GaN, this method's emission peaks were 0.15 to 0.9 eV too low.", "These numbers aren't settled, and are only for information. With the Fermi level at the valence-band top, the formation energy came out at 1.65 eV at a charge of +2.", "With the Fermi level at the valence-band top, the formation energy is 11.12 eV at a charge of −4. By these runs that charge is never stable, and in a larger cell the defect may not keep it.", "At a charge of +1, where it isn't stable, the last carriers may be the band's own, which only so small a cell holds near the defect. The size correction reaches 2.4 eV, so the energy at a charge of −3 is less sure. The charge −1 is stable by only 0.12 eV, which is within this method's error, so it may not be stable at all. HSE06 often makes so wide a gap too narrow, by a few tenths of an eV or, in the widest, by over 2 eV, so levels may lie further from one edge or both than is given, and one just inside the true gap may be missed. The edges' error also passes into the formation energies of charged states, and of those with a shallow or localised carrier.", "The remaining notes are on the crystal's structure and ground state.", "The crystal lies 6 meV per atom above another structure of this formula, a measured one (COD 9008966) in space group P6_3/mmc."]}, "run_times": {"this_property": ["Our DFT code, r²SCAN single point, 2 runs (4 atoms): 3 s (100 k-points) and 9 s (512 k-points) on 4 vCPUs (Intel Xeon).", "Our DFT code, r²SCAN single point with band energies, 3 runs (4 atoms): from 3 s (100 k-points, bands at 25 k-points) to 5 s (100 k-points, bands at 94 k-points) on 4 vCPUs, summing to 11 s.", "Our DFT code, HSE06 single point with band energies (4 atoms, 100 k-points, bands at 2 k-points): 8 s on 16 vCPUs (AMD EPYC).", "Our DFT code, r²SCAN DFPT Γ-point phonons, permittivity and Born charges with their ground state (4 atoms, 242 k-points, 512-point k-mesh for the density and further k-points of its own for the field's response): 44 s on 4 vCPUs (Intel Xeon 6975P-C).", "pydefect, finite-size charge corrections, 25 runs: 1 to 2 s each on 4 vCPUs (AMD EPYC), summing to 48 s.", "Its runs, timed or not, include those on the perfect crystal, and any on an element, but not those behind its hull of competing phases."]}}